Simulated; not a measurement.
{"formula": "Cd2PaNpO8", "space_group": "Cmmm", "property": "orbital make-up of the electronic states", "method": {"name": "r²SCAN, with Löwdin's projections of the states", "program": "our DFT code", "known_error": "In our tests on 61 crystals, our DFT code and VASP agreed within 0.05 eV on a centre and 1 point on a share nine times in ten, but another choice of orbitals often changes a share by 10 to 60% of itself, and typically moves a centre by 0.1 eV, or by 0.3 for an early metal's d and 0.7 for a metal's p."}, "notes": ["Our DFT code projects the states on free atoms' orbitals, made orthogonal by Löwdin's method, and our own script averages over energy, so counts and shares are approximate.", "A shell's centre is the mean energy of the middle 80% of its filled states, over all its element's atoms, and its marks are the means around their 10% and 90% points. Its count includes its share of the bonds, so a formally empty shell has one too.", "What a shell has below the lowest energy that is counted, as in the 2s bands of N, O and F, is left out, so its count can be short.", "In our tests against measurement (in arXiv:1505.05245 and arXiv:2007.11150), r²SCAN put the d states of Zn and Cd 1.6 to 3.2 eV too high.", "Energies are from the valence-band top, and states are counted down to −12 eV, or −17 for Cd 4d. A shell may have gaps between its marks, so its centre is a mean and needn't be a level. Weight in a distant band can pull a mark far out, and the centre too.", "In reality the 5f states of Pa and Np are much changed by spin–orbit coupling and by correlation, which are left out, so their figures are only a rough guide.", "The shares of the highest filled and the lowest empty state are means over any states that are degenerate with them. Those within 0.3 eV can differ, since a flatter band nearby can outweigh that state.", "The rest of the states lies in shells that aren't named, such as most elements' outer s, or in no orbital, as between the atoms. Most metals' empty p shells aren't projected on, so their neighbours' counts and shares take in part of that weight.", "The d shells of Pa and Np are wide enough to take in part of the neighbours' states, so their weight in the filled states can be too high.", "The remaining notes are on the crystal's structure and ground state.", "Few compounds of Pa have been made, so a missing competing phase is likelier than usual.", "Where empty 5f levels set the gap, that in r²SCAN can be far narrower than a hybrid functional's, and we haven't tested it against measurement.", "With spin–orbit coupling a gap in r²SCAN is usually too narrow, so it needn't be nearer the real one than the gap without."], "values": {"filled_shells": {"Cd 4d": {"electrons_per_atom": 9.9, "centre_eV": -6.39, "lower_mark_eV": -6.7, "upper_mark_eV": -4.7}, "Pa 6d": {"electrons_per_atom": 1.5, "centre_eV": -3.01, "lower_mark_eV": -4.9, "upper_mark_eV": -1.4}, "Pa 5f": {"electrons_per_atom": 1.6, "centre_eV": -1.55, "lower_mark_eV": -3.4, "upper_mark_eV": -0.2}, "Np 6d": {"electrons_per_atom": 1.7, "centre_eV": -3.61, "lower_mark_eV": -5.1, "upper_mark_eV": -2.0}, "Np 5f": {"electrons_per_atom": 3.5, "centre_eV": -2.27, "lower_mark_eV": -3.7, "upper_mark_eV": -0.9}, "O 2p": {"electrons_per_atom": 4.6, "centre_eV": -2.32, "lower_mark_eV": -4.5, "upper_mark_eV": -0.7}}, "shares_within_0.3_eV_of_the_valence_band_top_percent": {"O 2p": 71, "Pa 5f": 14, "Cd 4d": 4, "Np 5f": 2, "Pa 6d": 1, "the rest": 9}, "shares_within_0.3_eV_of_the_conduction_band_bottom_percent": {"Np 5f": 97, "O 2p": 3}, "shares_of_the_highest_filled_state_percent": {"O 2p": 68, "Pa 5f": 19, "Np 5f": 2, "Cd 4d": 1, "the rest": 10}, "shares_of_the_lowest_empty_state_percent": {"Np 5f": 97, "O 2p": 3}}, "structure": {"cell": {"a": 6.897, "b": 7.076, "c": 7.082}, "sites": [["Cd", "4k", 0, 0, 0.2485], ["Pa", "2b", 0.5, 0, 0], ["Np", "2c", 0.5, 0, 0.5], ["O", "4g", 0.2083, 0, 0], ["O", "4h", 0.2219, 0, 0.5], ["O", "8n", 0, 0.3199, 0.2693]], "relaxed_in": "r²SCAN", "starting_structure": "a calculated one from the Alexandria database"}, "ground_state": {"method": "r²SCAN", "program": "our DFT code", "energy_above_hull_meV_per_atom": 56, "magnetic_order": "none"}, "run_times": {"this_property": ["Our DFT code, r²SCAN single point with density of states (12 atoms, 144 k-points, 968-point k-mesh for the density of states): 27 s on 16 vCPUs (Intel Xeon)."]}}